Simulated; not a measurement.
{"formula": "Cu3TaSe3S", "space_group": "R3m", "property": "Bader charges", "method": {"name": "r²SCAN, with Bader's analysis of the density", "program": "our DFT code", "known_error": "In our tests on over 100 crystals, our DFT code's and VASP's mean charges of an element differed by 0.01 e in the median, and by about 0.3 e at most, in perchlorates, where our DFT code's match a calculation with all the electrons."}, "notes": ["A Bader charge is not an oxidation state: in a salt it's usually smaller, and in an alloy it also counts how the atoms share the space.", "Our own script averages the atoms' charges, and gives any maximum of the density on a bond between two like atoms of a non-metal or metalloid to those atoms.", "The values leave out spin–orbit coupling.", "The remaining notes are on the crystal's structure and ground state.", "r²SCAN puts Cu's and Ag's filled d levels too high, so such a compound's gap is typically 0.6 to 1.1 eV too narrow, and can close."], "values": {"mean_charges_e": {"Cu": 0.39, "Ta": 1.72, "Se": -0.68, "S": -0.84}, "mean_basin_volumes_Å3": {"Cu": 14.8, "Ta": 13.9, "Se": 30.8, "S": 27.2}}, "structure": {"cell": {"a": 7.89, "c": 9.894}, "sites": [["Cu", "9b", 0.1637, 0.8363, 0], ["Ta", "3a", 0, 0, 0.1703], ["Se", "9b", 0.1689, 0.8311, 0.25], ["S", "3a", 0, 0, 0.9368]], "relaxed_in": "r²SCAN", "starting_structure": "a calculated one from the Materials Project"}, "ground_state": {"method": "r²SCAN", "program": "our DFT code", "energy_above_hull_meV_per_atom": 0, "magnetic_order": "none"}, "run_times": {"this_property": ["Our DFT code, r²SCAN single point with Bader charges (8 atoms, 256 k-points): 21 s on 4 vCPUs (AMD EPYC)."]}}